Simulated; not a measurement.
{"formula": "Y4Mg5Zr", "space_group": "P4/mmm", "property": "relaxed structure and formation energy", "method": {"name": "r²SCAN", "program": "dft", "known_error": "On alloys and other crystals with few anions or none in our tests, it missed measured formation enthalpies by 0.05 eV per atom and volumes by 1.5% on average. Its competing phases and elements may have used any of our builds. Put on one zero, their energies agreed within 0.13 meV per atom in nine of ten, but about one magnetic run in fifty ended in another state."}, "notes": ["A learned potential took the relaxation's first steps, and DFT finished it. No distortion of lower symmetry was looked for, except any that an order of spins or orbitals brings, so the crystal may be unstable against one.", "The hull is built from a list of measured and predicted phases of these elements, in the same method. Most of those were relaxed by a learned potential and then loosely by DFT, which in a few left the potential's cell as it was.", "In our tests the cohesive energies of 22 transition metals missed by 0.4 eV per atom on average, and a compound carries its elements' errors in proportion.", "The states at the Fermi level are averaged over about 0.1 eV.", "A label such as Y1 counts that element's sites, in the structure's order.", "The formation energy is relative to hcp Y (ferromagnetic in r²SCAN, unlike the real metal; the moments lower that metal by about 40 meV per Y atom), hcp Mg and ω-Zr (lower in r²SCAN than its usual form).", "Our list of phases has no other structure of this formula, so none was compared.", "r²SCAN can give a metal moments that are too large, or that the real one lacks, and can choose the wrong order."], "caution": "Some of these results are doubtful; see the notes after them.", "values": {"formation_energy_eV_per_atom": -0.061, "energy_above_hull_meV_per_atom": 39, "cohesive_energy_eV_per_atom": 3.13, "band_gap_eV": 0.0, "states_at_fermi_level_per_eV_per_atom": 0.84, "unenhanced_sommerfeld_coefficient_mJ_per_K2_per_mol_of_atoms": 1.98, "density_g_per_cm3": 3.55, "volume_Å3_per_atom": 26.56, "magnetic_order": "ferrimagnetic", "kind_of_order_is_decided_in_this_method": false, "net_moment_μB_per_formula_unit": 0.58, "dimensions_of_bonding": 3, "is_polar": false, "nearest_neighbours_Å": {"Mg–Zr": 3.12, "Y–Mg": 3.27}, "neighbours": {"Y1": "8 Mg at 3.30 Å and 4 Y at 3.76 Å", "Y2": "8 Mg (4 at 3.27 and 4 at 3.30 Å), 1 Zr at 3.53 Å and 4 Y at 3.76 Å", "Mg1": "8 Y at 3.30 Å", "Mg2": "8 Y at 3.30 Å", "Mg3": "4 Zr at 3.12 Å, 1 Mg at 3.26 Å and 4 Y at 3.27 Å", "Zr": "8 Mg at 3.12 Å, 2 Y at 3.53 Å and 4 Zr at 3.76 Å"}, "lowest_mixture_of_other_formulas": [{"formula": "YMg", "space_group": "Pm-3m", "share_of_atoms": 0.6, "formation_energy_eV_per_atom": -0.112, "structure_is_from": "the Materials Project"}, {"formula": "YMg2", "space_group": "P6_3/mmc", "share_of_atoms": 0.3, "formation_energy_eV_per_atom": -0.108, "structure_is_from": "the Materials Project"}, {"formula": "Zr", "share_of_atoms": 0.1}], "energy_above_that_mixture_meV_per_atom": 39}, "structure": {"cell": {"a": 3.758, "c": 18.806}, "sites": [["Y", "2g", 0, 0, 0.1042], ["Y", "2g", 0, 0, 0.3123], ["Mg", "1c", 0.5, 0.5, 0], ["Mg", "2h", 0.5, 0.5, 0.2079], ["Mg", "2h", 0.5, 0.5, 0.4134], ["Zr", "1b", 0, 0, 0.5]], "relaxed_in": "r²SCAN", "before_relaxation": {"source": "a calculated one from the Alexandria database", "space_group": "P4/mmm", "cell": {"a": 3.713, "c": 19.046}, "sites": [["Y", "2g", 0, 0, 0.1036], ["Y", "2g", 0, 0, 0.3113], ["Mg", "1c", 0.5, 0.5, 0], ["Mg", "2h", 0.5, 0.5, 0.2072], ["Mg", "2h", 0.5, 0.5, 0.4131], ["Zr", "1b", 0, 0, 0.5]]}}, "notes_on_the_results": {"notes": ["The magnetic order is undecided, since the lowest states are too close to rank with confidence.", "In its magnetic order, a distortion strains the crystal by up to 0.2%, which is averaged out in the structure that is given."]}, "run_times": {"relaxation_and_ground_state": ["The learned potential PET-MAD, first guess at the structure, which DFT may not use (10 atoms): 12 s on 4 vCPUs (AMD EPYC).", "r²SCAN single point, 6 runs (10 atoms): from 10 s (128 k-points, light settings) to 27 s (162 k-points, spin-polarised, light settings) on 4 vCPUs (AMD EPYC), summing to 2.0 min.", "r²SCAN single point, 10 runs (spin-polarised): from 16 s (20 atoms, 64 k-points, light settings) to 96 s (20 atoms, 400 k-points) on 16 vCPUs (AMD EPYC), summing to 6.0 min.", "r²SCAN relaxation, 8 runs (spin-polarised): from 21 s (10 atoms, 144 k-points, 5 steps) to 98 s (40 atoms, 49 k-points, 4 steps) on 16 vCPUs (AMD EPYC), summing to 7.7 min.", "r²SCAN single point with band energies (20 atoms, 400 k-points, bands at 102 k-points, spin-polarised): 1.9 min on 16 vCPUs (AMD EPYC).", "Together these used 4.3 vCPU-hours."]}}